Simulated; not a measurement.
{"formula": "MgRuGe", "space_group": "I4mm", "property": "relaxed structure and formation energy", "method": {"name": "r²SCAN", "program": "dft", "known_error": "On alloys and other crystals with few anions or none in our tests, it missed measured formation enthalpies by 0.05 eV per atom and volumes by 1.5% on average. Its competing phases and elements may have used any of our builds. Put on one zero, their energies agreed within 0.13 meV per atom in nine of ten, but about one magnetic run in fifty ended in another state."}, "notes": ["A learned potential took the relaxation's first steps, and DFT finished it. No distortion of lower symmetry was looked for, except any that an order of spins or orbitals brings, so the crystal may be unstable against one.", "The hull is built from a list of measured and predicted phases of these elements, in the same method. Most of those were relaxed by a learned potential and then loosely by DFT, which in a few left the potential's cell as it was.", "In our tests the cohesive energies of 22 transition metals missed by 0.4 eV per atom on average, and a compound carries its elements' errors in proportion.", "The states at the Fermi level are averaged over about 0.1 eV.", "The formation energy is relative to hcp Mg, hcp Ru and diamond Ge."], "structure": {"cell": {"a": 3.166, "c": 9.089}, "sites": [["Mg", "2a", 0, 0, 0], ["Ru", "2a", 0, 0, 0.317], ["Ge", "2a", 0, 0, 0.6893]], "relaxed_in": "r²SCAN", "before_relaxation": {"source": "a calculated one from the Alexandria database", "space_group": "I4mm", "cell": {"a": 3.192, "c": 9.18}, "sites": [["Mg", "2a", 0, 0, 0], ["Ru", "2a", 0, 0, 0.3179], ["Ge", "2a", 0, 0, 0.6895]]}}, "values": {"formation_energy_eV_per_atom": -0.326, "energy_above_hull_meV_per_atom": 44, "cohesive_energy_eV_per_atom": 4.29, "band_gap_eV": 0.0, "states_at_fermi_level_per_eV_per_atom": 0.1, "unenhanced_sommerfeld_coefficient_mJ_per_K2_per_mol_of_atoms": 0.24, "density_g_per_cm3": 7.22, "volume_Å3_per_atom": 15.19, "magnetic_order": "none", "dimensions_of_bonding": 3, "is_polar": true, "nearest_neighbours_Å": {"Ru–Ge": 2.52, "Mg–Ru": 2.79}, "neighbours": {"Mg": "5 Ru (4 at 2.79 and 1 at 2.88 Å), 5 Ge at 2.82 Å and 4 Mg at 3.17 Å", "Ru": "4 Ge at 2.52 Å, 5 Mg (4 at 2.79 and 1 at 2.88 Å) and 4 Ru at 3.17 Å", "Ge": "4 Ru at 2.52 Å and 5 Mg at 2.82 Å"}, "shortest_distances_of_other_pairs_Å": {"Ge–Ge": 3.17}, "lowest_mixture_of_other_formulas": [{"formula": "Mg2Ru2Ge", "space_group": "P4/mbm", "share_of_atoms": 0.556, "formation_energy_eV_per_atom": -0.242, "structure_is_from": "OQMD"}, {"formula": "Ru2Ge3", "space_group": "Pbcn", "share_of_atoms": 0.278, "formation_energy_eV_per_atom": -0.326, "structure_is_from": "the Materials Project"}, {"formula": "Mg2Ge", "space_group": "Fm-3m", "share_of_atoms": 0.167, "formation_energy_eV_per_atom": -0.351, "structure_is_from": "the Materials Project"}], "energy_above_that_mixture_meV_per_atom": -43}, "notes_on_the_results": {"notes": ["The crystal lies 44 meV per atom above another structure of this formula, one from OQMD in space group P4/nmm. That structure has a formation energy of −0.371 eV per atom and 17.2 Å³ per atom, and is listed with 6 atoms in its primitive cell. On its own mesh of k-points, that structure's gap is zero in r²SCAN.", "No lower state came from starting with parallel spins.", "It has no gap, as the valence and conduction bands overlap, by at least 0.41 eV."]}, "run_times": {"relaxation_and_ground_state": ["The learned potential PET-MAD, first guess at the structure, which DFT may not use (3 atoms): 11 s on 4 vCPUs (AMD EPYC).", "r²SCAN single point, 4 runs (3 atoms): from 7 s (200 k-points, spin-polarised) to 11 s (800 k-points, spin-polarised, light settings) on 4 vCPUs (Intel Xeon), summing to 37 s.", "r²SCAN relaxation (3 atoms, 864 k-points, 6 steps): 13 s on 4 vCPUs (Intel Xeon).", "r²SCAN relaxation (3 atoms, 4,608 k-points, 5 steps): 10 s on 16 vCPUs (AMD EPYC).", "r²SCAN single point with band energies, 4 runs (3 atoms, 972 k-points): from 9 s (bands at 27 k-points) to 25 s (bands at 1,239 k-points) on 4 vCPUs (Intel Xeon), summing to 64 s.", "Together these used 11 vCPU-minutes."]}}